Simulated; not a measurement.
{"formula": "YAu2Ga2", "space_group": "P4/nmm", "property": "relaxed structure and formation energy", "method": {"name": "r²SCAN", "program": "our DFT code", "known_error": "On alloys and other crystals with few anions or none in our tests, it missed measured formation enthalpies by 0.05 eV per atom and volumes by 1.5% on average. Its competing phases and elements may have used any of our builds. Put on one zero, their energies agreed within 0.13 meV per atom in nine of ten, but about one magnetic run in fifty ended in another state."}, "notes": ["A learned potential took the relaxation's first steps, and DFT finished it. No distortion of lower symmetry was looked for, except any that an order of spins or orbitals brings, so the crystal may be unstable against one.", "The values with spin–orbit coupling rest on a further run, with no atom moved. All the others leave it out. In our tests on six compounds, our DFT code and VASP differed by 0.01 eV per atom on average in the coupling's effect on the formation energy.", "The hull is built from a list of measured and predicted phases of these elements, in the same method. Most of those were relaxed by a learned potential and then loosely by DFT, which in a few left the potential's cell as it was.", "In our tests the cohesive energies of 22 transition metals missed by 0.4 eV per atom on average, and a compound carries its elements' errors in proportion.", "The states at the Fermi level are averaged over about 0.1 eV.", "A label such as Au1 counts that element's sites, in the structure's order.", "The formation energy is relative to hcp Y (ferromagnetic in r²SCAN, unlike the real metal; the moments lower that metal by about 40 meV per Y atom), fcc Au and α-Ga.", "Our list of phases has no other structure of this formula, so none was compared."], "values": {"formation_energy_eV_per_atom": -0.668, "energy_above_hull_meV_per_atom": 0, "cohesive_energy_eV_per_atom": 4.0, "band_gap_eV": 0.0, "states_at_fermi_level_per_eV_per_atom": 0.41, "unenhanced_sommerfeld_coefficient_mJ_per_K2_per_mol_of_atoms": 0.96, "density_g_per_cm3": 10.56, "volume_Å3_per_atom": 19.57, "magnetic_order": "none", "formation_energy_with_spin_orbit_eV_per_atom": -0.694, "band_gap_with_spin_orbit_eV": 0.0, "states_at_fermi_level_with_spin_orbit_per_eV_per_atom": 0.41, "dimensions_of_bonding": 3, "is_polar": false, "nearest_neighbours_Å": {"Au–Ga": 2.46, "Y–Ga": 3.26}, "neighbours": {"Y": "8 Ga (4 at 3.26 and 4 at 3.45 Å) and 8 Au (4 at 3.28 and 4 at 3.39 Å)", "Au1": "4 Ga at 2.58 Å, 4 Au at 3.03 Å and 4 Y at 3.39 Å [distorted cuboctahedron]", "Au2": "5 Ga (1 at 2.46 and 4 at 2.58 Å) and 4 Y at 3.28 Å", "Ga1": "4 Au at 2.58 Å, 4 Ga at 3.03 Å and 4 Y at 3.45 Å [distorted cuboctahedron]", "Ga2": "5 Au (1 at 2.46 and 4 at 2.58 Å) and 4 Y at 3.26 Å"}, "lowest_mixture_of_other_formulas": [{"formula": "Y2Au3Ga5", "space_group": "Ibam", "share_of_atoms": 0.727, "formation_energy_eV_per_atom": -0.657, "structure_is_from": "OQMD"}, {"formula": "YAu3", "space_group": "Pmmn", "share_of_atoms": 0.218, "formation_energy_eV_per_atom": -0.759, "structure_is_from": "the Materials Project"}, {"formula": "AuGa2", "space_group": "Fm-3m", "share_of_atoms": 0.054, "formation_energy_eV_per_atom": -0.225, "structure_is_from": "the Materials Project"}], "energy_above_that_mixture_meV_per_atom": -13}, "structure": {"origin_choice": 2, "cell": {"a": 4.285, "c": 10.658}, "sites": [["Y", "2c", 0.25, 0.25, 0.2468], ["Au", "2a", 0.75, 0.25, 0], ["Au", "2c", 0.25, 0.25, 0.6349], ["Ga", "2b", 0.75, 0.25, 0.5], ["Ga", "2c", 0.25, 0.25, 0.8654]], "relaxed_in": "r²SCAN", "before_relaxation": {"source": "a calculated one from the Open Quantum Materials Database", "space_group": "P4/nmm", "origin_choice": 2, "cell": {"a": 4.311, "c": 10.831}, "sites": [["Y", "2c", 0.25, 0.25, 0.2462], ["Au", "2a", 0.75, 0.25, 0], ["Au", "2c", 0.25, 0.25, 0.636], ["Ga", "2b", 0.75, 0.25, 0.5], ["Ga", "2c", 0.25, 0.25, 0.8646]]}}, "notes_on_the_results": {"notes": ["The relaxed crystal is itself among the listed phases, one from OQMD.", "No lower state came from starting with parallel or opposed spins."]}, "run_times": {"relaxation_and_ground_state": ["The learned potential PET-MAD, first guess at the structure, which DFT may not use (10 atoms): 14 s on 4 vCPUs (AMD EPYC).", "Our DFT code, r²SCAN single point, 8 runs (10 atoms): from 5 s (192 k-points, light settings) to 14 s (192 k-points, spin-polarised, light settings) on 4 vCPUs (AMD EPYC), summing to 68 s.", "Our DFT code, r²SCAN single point, 4 runs (20 atoms, spin-polarised, light settings): from 11 s (98 k-points) to 23 s (96 k-points) on 16 vCPUs (AMD EPYC), summing to 65 s.", "Our DFT code, r²SCAN relaxation (10 atoms, 196 k-points, 5 steps): 20 s on 4 vCPUs (AMD EPYC).", "Our DFT code, r²SCAN relaxation (10 atoms, 432 k-points, 4 steps): 10 s on 16 vCPUs (AMD EPYC).", "Our DFT code, r²SCAN single point with band energies (10 atoms, 256 k-points, bands at 115 k-points): 10 s on 16 vCPUs (AMD EPYC).", "Our DFT code, r²SCAN single point with density of states (10 atoms, 147 k-points, 1,176-point k-mesh for the density of states): 8 s on 16 vCPUs (AMD EPYC).", "Our DFT code, r²SCAN+SOC single point with density of states (10 atoms, 147 k-points, 1,176-point k-mesh for the density of states): 25 s on 16 vCPUs (AMD EPYC).", "Together these used 38 vCPU-minutes."]}}